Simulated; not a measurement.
{"formula": "Cu2GeS3", "space_group": "Cc", "property": "point defect", "of": {"defect": "S vacancy", "site": ["S", "4a", 0.384, 0.4155, 0.1243]}, "method": {"name": "HSE06 supercell at one k-point, with the atoms held where r²SCAN left them after a search in PBEsol, and corrected for its size", "program": "VASP 6.6.1, with our DFT code for the band gap and the permittivities, and pydefect 0.10.1 for the correction", "known_error": "Seven anion vacancies' levels were 0.5 eV from measured ones on average."}, "notes": ["VASP then ran HSE06 on one of the defect's structures and on the perfect cell, with the atoms held. Those are the states that were stable in r²SCAN or might become so, and the hybrid hasn't tested any other charge. The valence-band top is the perfect cell's highest level, moved by r²SCAN's step from its k-point to the true top, and the gap of 1.2 eV is HSE06's by our DFT code.", "The remaining notes are on the crystal's structure and ground state.", "r²SCAN puts Cu's and Ag's filled d levels too high, so such a compound's gap is typically 0.6 to 1.1 eV too narrow, and can close."], "caution": "Some of these results are doubtful; see the notes after them.", "values": {"host_band_gap_eV": 1.19, "stable_charges": [0], "further_charges_may_be_stable": true, "transition_levels": []}, "structure": {"cell": {"a": 6.423, "b": 11.211, "c": 6.443, "beta": 109.05}, "sites": [["Cu", "4a", 0, 0.0848, 0], ["Cu", "4a", 0.0043, 0.2521, 0.4993], ["Ge", "4a", 0.02, 0.4126, 0.0186], ["S", "4a", 0.3796, 0.0824, 0.1328], ["S", "4a", 0.3807, 0.2471, 0.6259], ["S", "4a", 0.384, 0.4155, 0.1243]], "relaxed_in": "r²SCAN", "starting_structure": "a calculated one from the Materials Project"}, "ground_state": {"method": "r²SCAN", "program": "our DFT code", "energy_above_hull_meV_per_atom": 9, "magnetic_order": "none"}, "notes_on_the_results": {"notes": ["Charges from +2 to 0 were calculated, in a supercell of 48 atoms whose images lie 9.8 Å apart. There, at one mean-value k-point, away from Γ, VASP relaxed eight defect structures with PBEsol, and then, with r²SCAN, the best at each charge that the defect held. A relaxation stops, often at its first step in the second functional, once it is predicted to gain under 4 meV more in the first or 8 meV in the second, and that gain is counted. One that runs out of steps may have up to 50 meV left. The size correction (after Kumagai and Oba) uses a static permittivity of 10.9 to 13.5 by axis, from our DFT code's perturbation theory with r²SCAN. That functional gives this crystal a direct gap of only 0.43 eV, so the permittivity is a rough one, from a coarse k-mesh that avoids the points of high symmetry. Of three sites it is on the one that is lowest at a charge of +2, by 0.04 and 0.12 eV in PBEsol. Its other charges were started only there, and on another site its levels may differ.", "The defect seems to be neutral at every Fermi level, with no level found in the gap. No positive state was found to be stable in the gap. No negative state was found to be stable in the gap.", "Counting from the valence-band top, the study from r²SCAN's energies, in the same gap, has no level in the gap.", "At a charge of 0, its nearest Ge (at first 2.21 Å away) moves about 0.45 Å inwards, and its 3 nearest Cu (at first 2.28 Å away) move about 0.5 Å outwards.", "No run was made at a negative charge, since the search stops where PBEsol shows no level of the defect's own for more electrons, so such a state isn't ruled out.", "The study in r²SCAN has these doubts, which the hybrid hasn't tested. A separate search, for the crystal's doping limits, found this defect lower, with a formation energy at the valence-band top of 3.28 eV at a charge of −2, though perhaps on another site. So a stable charge or a level may be missing or wrong here."]}, "run_times": {"this_property": ["Our DFT code, r²SCAN single point (12 atoms, 36 k-points): 11 s on 4 vCPUs (AMD EPYC).", "Our DFT code, HSE06 single point with band energies (12 atoms, 80 k-points, bands at 3 k-points): 2.4 min on 16 vCPUs (AMD EPYC).", "Our DFT code, r²SCAN single point with band energies (12 atoms, 100 k-points, bands at 4 k-points): 19 s on 4 vCPUs (AMD EPYC).", "Our DFT code, r²SCAN DFPT permittivity and Born charges with their ground state (12 atoms, 36 k-points): 2.9 min on 16 vCPUs (AMD EPYC).", "Our DFT code, r²SCAN DFPT Γ-point phonons with their ground state (12 atoms, 36 k-points): 16 min on 16 vCPUs (AMD EPYC).", "pydefect, finite-size charge corrections, 5 runs: 2 to 3 s each on 4 vCPUs (AMD EPYC), summing to 11 s.", "Its runs, timed or not, include those on the perfect crystal, and the semilocal search for the defect's structures."]}}